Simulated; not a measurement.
{"film": "amorphous In–Ga oxide (In:Ga = 1:5)", "defect": "an added water molecule", "series": "Water molecules in amorphous In–Ga oxide (In:Ga = 1:5), from site to site", "method": "Plane-wave PAW DFT in our DFT code, at the one k-point (¼, ¼, ¼) and at the film's own fixed lattice. r²SCAN found the structures, with the middle of a smooth cutoff at 330 eV in the searches and then at 540 eV. HSE06, DD-PBE0 and HISS are single points at those structures, at 510 eV. DD-PBE0 has 1/ε∞ = 0.298 of exact exchange, by the film's calculated ε∞, and HISS is a double range-separated hybrid. An even number of electrons was relaxed without spin, and then tested for a lower magnetic state in r²SCAN, but not in the hybrids. \"HSE06, relaxed\" is no single point, but has each structure converged again in HSE06. At each charge DFT relaxed starting structures about the site. Where a first round of those gave a form of the wanted sort, with an even number of electrons, a learned potential proposed more. The lowest form of that sort was taken, which needn't be the lowest in the cell. Where hops were searched, it then settled, step by step, into any lower minimum that it reaches with its charge kept, either over less than 0.2 eV or, if that minimum is no hop away, by a way no higher than its lowest hop. The film wasn't annealed about it. Only the neutral molecule was searched, whole or split into two hydroxyls. For those, each H in turn was also tried on every O within 6 Å of the chosen one, so they needn't be neighbours. The first starts lay within about 3.5 Å of the chosen O, and were followed wherever they relaxed to. No dispersion correction was added, which would lower a molecule's energy in the film. Its turning and rattling are treated as harmonic vibrations, which is crude in a wide void. A formation energy counts from the free molecule at rest. The edges are from a 2×2×2 mesh through Γ. Electrons that spread over more than a quarter of the atoms are the band's, and give no value. Atoms' charges and spins, lengths and harmonic wavenumbers are r²SCAN's, the last with all but the defect's own atoms held. A free energy adds the ideal gases, those atoms' modes and an O₂'s spin states, less the chosen O's three modes for each O of the film that those atoms include or replace, and no other change in the film's vibrations or edges. To see whether the glass itself had relaxed, each of r²SCAN's forms was undone and relaxed, which can miss a gain. A form one hop away wasn't, and may include one. It's the end of a hop that was recorded, and others may end lower. In, Ga and Zn count as bonded to O, F or N within 2.65, 2.35 and 2.5 Å, and to Cl within 0.35 more. Two anions are bonded within 2.1 Å, or 2.3 with Cl. A metal's count of O leaves out an added O₂. Its bond to O is broken or made if it passes that length by 0.15 Å on both sides. Coordinates are in Å from the middle of the defect's anions, or from the O that has most of a lone hole, as are a form's distances to the chosen site and to other forms. The film's change leaves out any atom that is added or taken out, with its bonds.", "film's_making": "The film is modelled by 8 cubic, periodic and stoichiometric cells of 180 atoms, with no surface and no hydrogen of their own. A learned potential cooled each from a melt, at 10 K/ps from 1,900 to 700 K, at no pressure. r²SCAN relaxed the cells to zero pressure, though a cube keeps a shear stress of about 1 GPa, and aged them: it put a vacancy (neutral, and +2) or a proton at each O, or a hydride beside each metal atom, relaxed, undid that and relaxed again, and kept any form that was over 0.04 eV lower with no O–O or metal–metal bond. A wider search can still find lower ones. A sputtered or ALD film isn't made so, and its structure may differ.", "known_errors": "At 30 sites of ten such defects in three compositions, r²SCAN's search was repeated with up to twice the starts and other random shakes. Of their 55 forms, 51 kept their energy within 0.05 eV. The other four differed by 0.3 to 0.5 eV (20 to 35% of r²SCAN's mean gap), two each way, so a search can miss a lower form. In cells four times as large, relaxed again in r²SCAN at the lower cutoff and with no new search, 55 formation energies moved by 0.13 eV, and 39 levels by 0.12 (root mean squares; both about 9% of that gap). Those of charged added O, of two holes and of two trapped electrons moved by up to 0.5. At the same structures, 16 r²SCAN levels differed in VASP by 0.04 eV, and 47 formation energies by 0.08 (root mean squares; 3 and 6% of that gap).", "lab_check": "No energy or level of this defect in an amorphous film was compared with a measurement, so those and their trends with composition are unchecked. In crystals, the enthalpies of making Zn(OH)₂, GaOOH and In(OH)₃ from their metals' oxides and water vapour were compared with measured ones, at 298 K and with r²SCAN's harmonic modes. HSE06's were 20% off (0.14 eV for each H₂O; a root mean square), within our bar of 0.2 eV, DD-PBE0's 19%, HISS's 18% and r²SCAN's 6%. HSE06's changes between metals were off by 97% of the measured changes (0.2 eV), which misses our bar of 50%, mostly as it binds GaOOH's water too weakly. The other hybrids' were about as far off, and r²SCAN's by 25%.", "cell": {"atoms": "In12 Ga60 O108", "side_Å": 13.06, "film's_density_g/cm³": 5.5}, "site": "cell 4, site 177, an O that was chosen beside its cell's widest void", "cell's_gap_eV": {"r²SCAN": 2.01, "HSE06": 3.14, "DD-PBE0": 4.34, "HISS": 4.18, "HSE06, relaxed": 3.17}, "charges": [{"charge": "0", "starting_structures": "178", "it_is": "two hydroxyls", "its_anions": [{"atom": "O", "its_metals_(and_how_many_O_each_has)": "Ga at 1.97 Å (5 O), Ga at 2.12 Å (5 O)", "Bader_charge_e": -1.29}, {"atom": "O", "its_metals_(and_how_many_O_each_has)": "Ga at 1.93 Å (6 O), In at 2.17 Å (7 O)", "Bader_charge_e": -1.31}], "hydrogen": [{"nearest_O_Å": 0.985, "next_O_Å": 1.75, "between_those_O_Å": 2.69, "nearest_O's_metals": "Ga at 1.93 Å (6 O), In at 2.17 Å (7 O)", "other_H_Å": 5.606, "Bader_charge_e": 0.63}, {"nearest_O_Å": 0.972, "next_O_Å": 2.08, "between_those_O_Å": 2.8, "nearest_O's_metals": "Ga at 1.97 Å (5 O), Ga at 2.12 Å (5 O)", "other_H_Å": 5.606, "Bader_charge_e": 0.61}], "from_the_chosen_site_Å": 1.25, "film's_change": {"furthest_move": "O by 0.80 Å", "move_over_0.5_Å": "3 O", "bonds_broken": "3 Ga–O", "bonds_made": "2 Ga–O"}, "atoms_within_3.5_Å_xyz": "O 0.41 1.12 -0.06; In -0.16 -0.77 -1.35; O 0.18 -2.08 0.36; H 0.92 -0.48 1.90; Ga -0.88 1.64 1.12; O 1.87 -0.51 1.72; O -1.87 0.51 -1.72; O -2.23 -1.63 -0.27; Ga 2.27 1.29 1.01; O 1.97 -1.57 -1.40; O 1.09 0.60 -2.62; Ga 1.19 2.19 -1.51; O -0.23 1.07 2.71; Ga 2.05 -2.13 0.37; O -2.65 1.20 0.82; Ga -1.36 -2.58 1.22; O -1.84 -1.32 2.46; Ga -3.31 0.01 -0.53; O 2.82 1.88 -0.71; H -2.15 0.88 -2.59", "its_own_atoms'_wavenumbers_cm⁻¹": [3634, 3312, 1074, 957, 750, 690, 470, 425, 415, 356, 271, 224], "formation_energy_eV": {"r²SCAN": -1.17, "HSE06": -0.82, "DD-PBE0": -0.87, "HISS": -0.95, "HSE06, relaxed": -0.81}, "to_add_for_a_free_energy_eV": {"against": "0.01 bar of H₂O", "100 °C": 0.85}, "lowest_form_of_the_other_sort": {"it_is": "a whole molecule", "its_anions": [{"atom": "O", "its_metals_(and_how_many_O_each_has)": "Ga at 2.18 Å (6 O)", "Bader_charge_e": -1.26}], "hydrogen": [{"nearest_O_Å": 0.991, "next_O_Å": 1.85, "between_those_O_Å": 2.76, "nearest_O's_metals": "Ga at 2.18 Å (6 O)", "other_H_Å": 1.522, "Bader_charge_e": 0.63}, {"nearest_O_Å": 0.979, "next_O_Å": 1.85, "between_those_O_Å": 2.75, "nearest_O's_metals": "Ga at 2.18 Å (6 O)", "other_H_Å": 1.522, "Bader_charge_e": 0.62}], "from_the_chosen_site_Å": 2.04, "film's_change": {"furthest_move": "O by 1.03 Å", "move_over_0.5_Å": "4 O and 2 Ga", "bonds_broken": "3 Ga–O", "bonds_made": "2 Ga–O"}, "its_own_atoms'_wavenumbers_cm⁻¹": [3485, 3268, 1681, 820, 682, 602, 309, 219, 198], "formation_energy_eV": {"r²SCAN": -1.03, "HSE06": -0.66, "DD-PBE0": -0.66, "HISS": -0.66, "HSE06, relaxed": -0.65}, "to_add_for_a_free_energy_eV": {"against": "0.01 bar of H₂O"}}}], "two_hydroxyls_over_the_whole_molecule_eV": {"r²SCAN": -0.14, "HSE06": -0.16, "DD-PBE0": -0.21, "HISS": -0.29, "HSE06, relaxed": -0.16}, "note_on_the_runs": "A run of rough relaxations has up to four, with the time of all and the steps of the longest.", "run_times": ["rough r²SCAN relaxations of a search, in our DFT code, 50 runs (180 to 183 atoms): 122 to 2,676 s each on 4 vCPUs (AMD EPYC, Intel Xeon).", "relaxations with a learned potential, and not DFT (183 atoms): 7 s on one shared H100.", "r²SCAN relaxation and single point, in our DFT code, 3 runs (180 to 183 atoms): 440 to 682 s each on 8 vCPUs (Intel Xeon).", "single points in HSE06, DD-PBE0, HISS, with the search for lower states, in our DFT code, 2 runs (183 atoms): 49 to 53 s each on one H100.", "HSE06 relaxation and single point, in our DFT code, 2 runs (183 atoms): 27 to 57 s each on one H100.", "r²SCAN force constants by finite differences, in our DFT code, 3 runs (180 to 183 atoms): 201 to 2,419 s each on 8 vCPUs (AMD EPYC, Intel Xeon).", "the molecule H₂O in each method, with its modes, in our DFT code (3 atoms): 178 s on 8 vCPUs (AMD EPYC).", "rough r²SCAN relaxations of a search, in our DFT code (180 atoms): 13 s on one H200.", "r²SCAN relaxation and single point, in our DFT code (180 atoms): 11 s on one H200.", "single points in HSE06, DD-PBE0, HISS, with the search for lower states, in our DFT code (180 atoms): 37 s on one H200.", "HSE06 relaxation and single point, in our DFT code (180 atoms): 20 s on one H200.", "single points in r²SCAN, HSE06, DD-PBE0, HISS, with the search for lower states, in our DFT code (180 atoms): 137 s on one H200.", "single points in HSE06, with the search for lower states, in our DFT code (180 atoms): 36 s on one H200."]}